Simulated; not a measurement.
{"formula": "Y2Ru2Al", "space_group": "Immm", "property": "Raman spectrum", "method": {"name": "harmonic modes at Γ, from force constants by perturbation theory in r²SCAN", "program": "The DFT code, with our own scripts for the modes and their symmetries", "known_error": "In our tests on 8 metals, half of 23 measured Raman lines were met within 2.1%, but three were 13 to 15% off."}, "notes": ["The lines' areas aren't calculated.", "The k-points can move a metal's low modes far: in our tests a denser mesh raised one by half in one metal, and made a large imaginary one real in another."], "caution": "Some of these results are doubtful; see the notes after them.", "values": {"lines_allowed_by_symmetry": 6, "strongest_line_cm-1": null, "strongest_line_percent_of_area": null, "strongest_line_efficiency_1e-9_per_cm_per_sr": null, "total_efficiency_1e-9_per_cm_per_sr": null, "lines": [{"frequency_cm-1": 102, "symmetry": "B1g", "kinetic_energy_and_motion": "Ru 100%"}, {"frequency_cm-1": 108, "symmetry": "B3g", "kinetic_energy_and_motion": "Ru 86%"}, {"frequency_cm-1": 142, "symmetry": "Ag", "kinetic_energy_and_motion": "Y 67%, Ru 33%"}, {"frequency_cm-1": 145, "symmetry": "B3g", "kinetic_energy_and_motion": "Y 86%"}, {"frequency_cm-1": 145, "symmetry": "B2g", "kinetic_energy_and_motion": "Y 100%"}, {"frequency_cm-1": 193, "symmetry": "Ag", "kinetic_energy_and_motion": "Ru 67%, Y 33%"}], "optical_modes_by_where_symmetry_allows_them": {"Raman": "2Ag + B1g + B2g + 2B3g", "infrared": "2B1u + 2B2u + 2B3u"}}, "structure": {"cell": {"a": 4.066, "b": 5.767, "c": 8.543}, "sites": [["Y", "4i", 0, 0, 0.2941], ["Ru", "4g", 0, 0.2746, 0], ["Al", "2b", 0, 0.5, 0.5]], "relaxed_in": "r²SCAN", "starting_structure": "a calculated one, made by putting other elements into a structure from the Materials Project or the Crystallography Open Database and relaxing it with the learned potential PET-OMat"}, "ground_state": {"method": "r²SCAN", "program": "dft", "energy_above_hull_meV_per_atom": 0, "magnetic_order": "none"}, "notes_on_the_results": {"notes": ["In r²SCAN the crystal has no gap, so any laser would be in resonance.", "A separate calculation of its harmonic spectrum, by frozen waves, found no imaginary mode at its own wavevectors.", "The remaining notes are on the crystal's structure and ground state.", "Learned potentials relaxed some other structures of this formula and put them higher, and DFT didn't calculate them, so one may still be lower."]}, "run_times": {"this_property": ["r²SCAN DFPT Γ-point phonons with their ground state (5 atoms, 864 k-points): 6.0 min on 16 vCPUs (Intel Xeon)."]}}